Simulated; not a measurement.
{"formula": "C16H17NO4", "space_group": "P2_1", "property": "spin–orbit splittings at the band edges", "method": {"name": "r²SCAN with spin–orbit coupling", "program": "dft", "known_error": "In our tests on 11 semiconductors with no atom heavier than tellurium, r²SCAN's split-off energies were typically 5% under the measured ones (in Carrier and Wei, arXiv:cond-mat/0403409), while its gaps are usually too narrow, and its spin splittings have had only one test against measurement (Sakano et al., arXiv:1205.3005)."}, "notes": ["The bands, and so the gap, were made self-consistent with spin–orbit coupling, with no atom moved.", "Coordinates of k are in the reciprocal axes of the conventional cell.", "The remaining notes are on the crystal's structure and ground state.", "In a crystal of molecules, the gap in r²SCAN+rVV10 was typically 35 to 45% narrower than by G₀W₀ in our tests."], "structure": {"cell": {"a": 6.676, "b": 8.521, "c": 11.991, "beta": 91.22}, "sites": [["C", "2a", -0.0075, 0, 0.1609], ["C", "2a", 0.0161, 0.9496, 0.8761], ["C", "2a", 0.0818, 0.0776, 0.2629], ["C", "2a", 0.1239, 0.8743, 0.9744], ["C", "2a", 0.1055, 0.4782, 0.4656], ["C", "2a", 0.157, 0.9757, 0.0772], ["C", "2a", 0.1598, 0.5715, 0.3761], ["C", "2a", 0.2476, 0.3845, 0.52], ["C", "2a", 0.2785, 0.0912, 0.2835], ["C", "2a", 0.3469, 0.906, 0.1309], ["C", "2a", 0.357, 0.5699, 0.3391], ["C", "2a", 0.4335, 0.6812, 0.2539], ["C", "2a", 0.4442, 0.3824, 0.4833], ["C", "2a", 0.4392, 0.0274, 0.2096], ["C", "2a", 0.4623, 0.8617, 0.0263], ["C", "2a", 0.4981, 0.4736, 0.3932], ["H", "2a", -0.047, 0.4817, 0.4951], ["H", "2a", -0.0221, 0.1258, 0.3225], ["H", "2a", 0.0462, 0.8814, 0.8007], ["H", "2a", 0.0836, 0.3904, 0.8179], ["H", "2a", 0.0512, 0.7632, 0.9943], ["H", "2a", 0.0489, 0.6474, 0.3368], ["H", "2a", 0.127, 0.5731, 0.8752], ["H", "2a", 0.1445, 0.443, 0.1094], ["H", "2a", 0.197, 0.1254, 0.8301], ["H", "2a", 0.1537, 0.721, 0.1862], ["H", "2a", 0.2033, 0.0915, 0.0472], ["H", "2a", 0.2081, 0.3145, 0.5917], ["H", "2a", 0.3296, 0.1513, 0.3585], ["H", "2a", 0.3492, 0.9745, 0.6357], ["H", "2a", 0.4385, 0.4768, 0.7405], ["H", "2a", 0.4448, 0.809, 0.4748], ["H", "2a", 0.4956, 0.6225, 0.8394], ["O", "2a", 0.0646, 0.1101, 0.862], ["O", "2a", 0.3302, 0.8389, 0.941], ["O", "2a", 0.3603, 0.3449, 0.9852], ["O", "2a", 0.3836, 0.2047, 0.752], ["N", "2a", 0.2982, 0.761, 0.1912]], "relaxed_in": "r²SCAN+rVV10", "starting_structure": "a measured one from the Crystallography Open Database"}, "values": {"r²SCAN_gap_without_the_coupling_eV": 3.66, "r²SCAN_gap_with_the_coupling_eV": 3.66, "valence_top_at": "near k = (0.5, 0, −0.29)", "conduction_bottom_at": "near k = (0, 0.33, 0)", "valence_spin_splitting_meV": 0, "valence_spin_splitting_coefficient_α_eV_Å": "under 0.05", "conduction_spin_splitting_meV": 0}, "ground_state": {"method": "r²SCAN+rVV10", "program": "dft", "energy_above_hull_meV_per_atom": 190, "magnetic_order": "none"}, "notes_on_the_results": {"notes": ["Without the coupling, neither edge is a threefold level that lies clear of the other bands, so no split-off energy is given.", "Spins at the valence edge: the band's two branches lie within 1 meV of each other. Near the zone-boundary point k = (0.5, 0, −0.5) they have no splitting that is linear in k, or one with a coefficient under 0.05 eV Å.", "Spins at the conduction edge: the band's two branches lie within 1 meV of each other. The edge lies 0.123 Å⁻¹ from the zone-boundary point k = (0, 0.5, 0), where time reversal makes them meet, and 9.3 meV lower than the band there. That is more than the splitting, so the edge has been moved by something else, and no linear coefficient describes it.", "The remaining notes are on the crystal's structure and ground state.", "Its volume ends 8% smaller than in the measured structure from which it began. The calculation leaves out thermal and zero-point expansion."]}, "run_times": {"this_property": ["r²SCAN single point, 2 runs (76 atoms): 7 s (18 k-points) and 26 s (72 k-points) on 16 vCPUs (AMD EPYC).", "r²SCAN single point with band energies, 2 runs (76 atoms, 18 k-points): 30 s (bands at 48 k-points) and 59 s (bands at 42 k-points) on 16 vCPUs.", "r²SCAN+SOC single point with band energies (76 atoms, 18 k-points, with a search for the band edges over many further k-points): 4.8 min on 16 vCPUs (Intel Xeon).", "Together these used 1.8 vCPU-hours."]}}